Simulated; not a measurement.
{"formula": "ZnGeP2", "space_group": "I-42d", "property": "point defect", "of": {"defect": "P on Ge's site"}, "method": {"name": "HSE06 supercell at one k-point, with the atoms held where r²SCAN left them after a search in PBEsol, and corrected for its size", "program": "VASP 6.6.1, with our DFT code for the band gap and the permittivities, and pydefect 0.10.1 for the correction", "known_error": "This sort of defect wasn't checked systematically, but donors' levels deeper than 0.1 eV were 0.3 eV from measured ones on average, and anion vacancies' 0.5 eV."}, "notes": ["Charges from +1 to −1 were calculated, in a supercell of 48 atoms whose images lie 10.1 Å apart. There, at one mean-value k-point, away from Γ, VASP relaxed nine defect structures with PBEsol, and then, with r²SCAN, the best at each charge that the defect held. A relaxation stops, often at its first step in the second functional, once it is predicted to gain under 4 meV more in the first or 8 meV in the second, and that gain is counted. One that runs out of steps may have up to 50 meV left. The size correction (after Kumagai and Oba) uses a static permittivity of 12.1 to 12.4 by axis.", "Only the nearest neighbours are listed, so longer bonds may be left out.", "The remaining notes are on the crystal's structure and ground state.", "The gap in r²SCAN is typically 20 to 30% too narrow, by our tests."], "caution": "Some of these results are doubtful; see the notes after them.", "structure": {"cell": {"a": 5.447, "c": 10.73}, "sites": [["Zn", "4a", 0, 0, 0], ["Ge", "4b", 0, 0, 0.5], ["P", "8d", 0.2542, 0.25, 0.125]], "relaxed_in": "r²SCAN", "starting_structure": "a measured one from the Crystallography Open Database"}, "values": {"host_band_gap_eV": 1.89, "stable_charges": [1, 0, -1], "transition_levels": [{"charges": "+1/0", "above_valence_band_eV": 1.63, "below_conduction_band_eV": 0.26}, {"charges": "0/-1", "above_valence_band_eV": 1.72, "below_conduction_band_eV": 0.17}]}, "ground_state": {"method": "r²SCAN", "program": "our DFT code", "energy_above_hull_meV_per_atom": 0, "magnetic_order": "none"}, "notes_on_the_results": {"notes": ["VASP then ran HSE06 on three of the defect's structures and on the perfect cell, with the atoms held. Those are the states that were stable in r²SCAN or might become so, and the hybrid hasn't tested any other charge. The valence-band top is the perfect cell's highest level, moved by r²SCAN's step from its k-point to the true top, and the gap of 1.9 eV is HSE06's by our DFT code.", "As the Fermi level rises through the gap, the defect's charge goes from +1 to 0, then −1. (+1/0) lies 1.63 eV above the valence-band top and 0.26 eV below the conduction-band bottom. (0/−1) lies 1.72 eV above the valence-band top and 0.17 eV below the conduction-band bottom.", "Counting from the valence-band top, the study from r²SCAN's energies, in the same gap, has (+1/0) at 1.49 eV; (0/−1) at 1.69 eV.", "At a charge of +1, it has 4 P at 2.23 Å, where Ge had 4 P at 2.33 Å. At a charge of 0, with one unpaired electron and 57% of the atoms' spin on two P, it has 4 P at 2.23 to 2.43 Å, where Ge had 4 P at 2.33 Å. At a charge of −1, it has 4 P at 2.25 to 2.37 Å, where Ge had 4 P at 2.33 Å.", "The charge 0 is stable by only 0.05 eV, which is within this method's error, so it may not be stable at all.", "The remaining notes are on the crystal's structure and ground state.", "Learned potentials relaxed some other structures of this formula and put them higher, and DFT didn't calculate them, so one may still be lower."]}, "run_times": {"this_property": ["Our DFT code, r²SCAN single point (8 atoms, 75 k-points): 3 s on 4 vCPUs (AMD EPYC).", "Our DFT code, HSE06 single point with band energies (8 atoms, 5×5×5 k-mesh, bands at 3 k-points): 34 s on 16 vCPUs (AMD EPYC).", "Our DFT code, r²SCAN single point with band energies (8 atoms, 147 k-points, bands at 4 k-points): 4 s on 4 vCPUs (AMD EPYC).", "Our DFT code, r²SCAN DFPT Γ-point phonons, permittivity and Born charges with their ground state (8 atoms, 5×5×5 k-mesh, 6×6×6 k-mesh for the field's response in a reduced basis): 2.2 min on 16 vCPUs (Intel Xeon).", "pydefect, finite-size charge corrections, 10 runs: 2 to 3 s each on 4 vCPUs, summing to 22 s.", "Its runs, timed or not, include those on the perfect crystal, and the semilocal search for the defect's structures."]}}